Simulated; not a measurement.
{"step": "CH3NCH2* → CH3NCH* + H*", "face": "γ-TiAl(110)", "about": "Part of a network of reactions for the thermal atomic layer deposition of TiAl on itself. The slab was cut from the crystal at rev-vdW-DF2's lattice (a = 2.808, c = 4.064 Å), and is 8.4 Å thick, with its lowest 57% of atoms held and Al outermost. Its indices are those of the usual four-atom cell, whose a is √2 times that one. In rev-vdW-DF2 it had the lowest surface energy, by only 1 to 3%, of 8 endings of 5 low-index faces that aren't polar, each in its smallest cell, at chemical potentials midway between those of the film's equilibria with its two neighbouring solids. In rev-vdW-DF2's tests of this slab with Cl, CO and an adatom, a finer k-mesh than the energies' moved an energy of adsorption by up to 0.02 eV (1.3%), a wider cell (where the site was the same) by 0.02 eV (1.4%), and more held layers by 0.09 eV (6.0%), where the percentages are of those energies' mean size. The film is taken to be this form of the crystal, though it may grow in another, or be amorphous. The clean slab has no moment in rev-vdW-DF2, but r²SCAN+rVV10 has a magnetic state that is 5 meV an atom lower, which isn't used.", "method": "Plane-wave PAW DFT in our DFT code. rev-vdW-DF2 made the structures and vibrations, from starts that learned potentials proposed, and r²SCAN+rVV10, optB88-vdW and RPBE are single points on those structures. optB88-vdW is close kin to rev-vdW-DF2, so their agreement shows little, and RPBE has no dispersion, so it binds large fragments too weakly. A star marks what is adsorbed. Each fragment is alone in its cell on a clean face, where a film that grows is crowded and rough. Energies are electronic, with no zero-point energy unless they say so. The slab is Al48Ti36, with its lowest 48 atoms held, in a cell of 1.37 nm² by 25 Å, with a dipole correction. Its k-mesh is 2×2 shifted for structures and 3×3 for energies, which are extrapolated from a Gaussian smearing of 0.2 eV. Each energy had a search for lower electronic states. rev-vdW-DF2's also tested for a magnet, and the other methods have spin only where it found one. Wavenumbers are with the slab held still, so by the reduced mass the stretch of a bond to one of its atoms is too low, by up to about half where that atom is much the lighter. Reactants and products are each at their lowest found, and apart, from runs that aren't among those timed here. Free molecules and solids were relaxed in rev-vdW-DF2 too, in cells and meshes of their own, and each method has one cutoff for them and the slab. Atoms count as bonded within 1.22 times the sum of their covalent radii plus 0.1 Å, and hollows of different stacking aren't told apart.", "search": "The learned potential PET-MAD began 18 scans and 40 guesses with the bonds half made, and refined the lowest, which it also tried at 24 other places. Another learned potential climbed from 32 copies of the lowest tops. DFT tried 3 of the lowest paths, and a lower one may exist. Moves between sites and conformers are taken to be faster than the step. One calculator jumped between all these structures, which is the likely cause of any warning on its trajectory's energy.", "known_errors": ["Against 15 barriers of small molecules on Ru, Rh, Ir and NiAl, derived from measurements (three are those of functionals that match molecular beams, one of them RPBE), the mean absolute error was 0.41 eV (46% of the mean size) in rev-vdW-DF2, 0.50 (55%) in r²SCAN+rVV10, 0.35 (39%) in optB88-vdW and 0.16 (18%) in RPBE. On average rev-vdW-DF2 put the 7 from the gas 0.56 eV (77%) too low, the 5 splittings on the surface 0.29 eV (31%) too low and the 3 recombinations 0.28 eV (22%) too high. In rev-vdW-DF2, 29 differences between them of over 0.2 eV (0.87 on average) were 58% off, and 86% had the right sign. So rev-vdW-DF2 missed our pass mark (0.2 eV and 25%, with differences under 50% off and 85% right in sign). RPBE met it. Trends between faces are barely tested. No measured case had a halogen, a precursor or a large ligand, or was on Mo or a silicide.", "A random 162 steps were searched again on PET-MAD alone, about three times as hard and from another seed. In rev-vdW-DF2 its top was over 0.1 eV lower (about 14% of a typical barrier) in 24, and that much higher in 11. Only 10 of the lower ones were converged saddles that lead to the products, and those were at most 0.5 eV lower.", "As a test of the program alone, VASP made r²SCAN+rVV10 single points on the same structures for 1099 steps of smaller fragments without spin. Its barriers differed from our DFT code's by a mean 0.004 eV (0.6% of their mean size), and by at most 0.03."], "outcome": "The top is a saddle that was converged on DFT's forces, with a negative curvature along its mode. DFT relaxations from its two sides gave the structures before and after it. Those could stop at 0.05 eV/Å, so either may be a shelf and no true minimum.", "top_above_the_reactants_eV": {"rev-vdW-DF2": 0.38, "r²SCAN+rVV10": 0.41, "optB88-vdW": 0.39, "RPBE": 0.42, "range": "0.04 eV, 10% of their mean size (0.03 eV without RPBE)"}, "top_above_the_free_molecule_eV": {"rev-vdW-DF2": -1.17, "r²SCAN+rVV10": -1.24, "optB88-vdW": -1.13, "RPBE": -0.02, "range": "1.22 eV, 137% of their mean size (0.11 eV without RPBE)", "signs": "too near zero to tell"}, "reaction_energy_eV": {"rev-vdW-DF2": -0.46, "r²SCAN+rVV10": -0.45, "optB88-vdW": -0.46, "RPBE": -0.34, "range": "0.12 eV, 28% of their mean size (0.01 eV without RPBE)", "signs": "agree"}, "rates": {"about": "By transition-state theory, at kT/h over the highest in free energy of the top and the two sides, with no tunnelling, diffusion or count of equivalent paths. Where two fragments meet, a constant is per site, and is to be multiplied by both coverages. The adsorbate's atoms vibrate harmonically on a rigid slab, with imaginary modes and those under 50 cm⁻¹ raised to that, which understates the entropy of what is loosely bound.", "°C": [200, 300, 400], "forward": {"rev-vdW-DF2_zero_point_change_to_the_top_eV": -0.16, "rev-vdW-DF2_prefactor_over_the_top_at_300_°C_per_s": "1.2e+13", "log10_rate_constant_per_s": {"rev-vdW-DF2": [10.7, 11.2, 11.5], "r²SCAN+rVV10": [10.3, 10.8, 11.2], "optB88-vdW": [10.6, 11.1, 11.4], "RPBE": [10.2, 10.7, 11.2], "range": [0.5, 0.5, 0.3], "range_without_RPBE": [0.4, 0.4, 0.3]}}, "backward": {"rev-vdW-DF2_zero_point_change_to_the_top_eV": -0.02, "rev-vdW-DF2_prefactor_over_the_top_at_300_°C_per_s": "1.1e+13", "log10_rate_constant_per_s": {"rev-vdW-DF2": [4.3, 5.9, 7.0], "r²SCAN+rVV10": [4.0, 5.6, 6.8], "optB88-vdW": [4.2, 5.8, 6.9], "RPBE": [5.1, 6.6, 7.6], "range": [1.1, 1.0, 0.8], "range_without_RPBE": [0.3, 0.3, 0.2]}}, "from_the_gas": {"about": "Of an ideal gas that is trapped at every collision, and then either leaves or takes this step, on 15 sites a nm².", "collisions_per_site_and_s_at_10_Pa": [12000.0, 11000.0, 10000.0], "log10_chance_per_collision": {"rev-vdW-DF2": [0.0, 0.0, 0.0], "r²SCAN+rVV10": [0.0, 0.0, 0.0], "optB88-vdW": [0.0, 0.0, 0.0], "RPBE": [-3.7, -3.9, -3.9], "range": [3.7, 3.9, 3.9], "range_without_RPBE": [0.0, 0.0, 0.0]}}}, "in_rev-vdW-DF2": {"apart": {"CH3NCH2*": "C to 1 Al and 2 Ti; H to 1 Ti; N to 1 Al and 1 Ti", "CH3NCH*": "C to 1 Al and 2 Ti; H to 1 Ti; N to 1 Al and 1 Ti", "H*": "H to 1 Al and 2 Ti"}, "along_the_path": {"before": {"eV_against_the_top_on_the_structures_mesh": -0.38, "parting_C1–H3_Å": 1.15, "bonded": "C to 1 Al and 2 Ti; H to 1 Ti; N to 1 Al and 1 Ti"}, "top": {"eV_against_the_top_on_the_structures_mesh": 0.0, "parting_C1–H3_Å": 1.67, "bonded": "C to 1 Al and 2 Ti; H to 1 Al and 1 Ti; N to 1 Al and 1 Ti"}, "after": {"eV_against_the_top_on_the_structures_mesh": -0.64, "parting_C1–H3_Å": 2.67, "bonded": "C to 2 Al and 2 Ti; H to 1 Al and 2 Ti; N to 1 Al and 1 Ti"}}, "at_the_top": {"bonds_to_the_slab_Å": {"C1–Al(s)": [2.18], "C1–Ti(s)": [2.21, 2.32], "H3–Ti(s)": [1.86], "H3–Al(s)": [1.93], "N4–Al(s)": [1.92], "N4–Ti(s)": [2.25]}, "own_bonds_Å": {"C1–H2": 1.11, "C1–N4": 1.41, "N4–C5": 1.47, "C5–H6": 1.1, "C5–H7": 1.1, "C5–H8": 1.1}, "bader_charge_e": -2.1, "bader_charges_e": {"C1": -0.51, "H2": -0.0, "H3": -0.49, "N4": -1.42, "C5": 0.31, "H6": 0.01, "H7": -0.0, "H8": 0.01}, "work_function_eV": {"clean": 4.29, "with_it": 3.87}, "d_band_centre_of_the_bonded_atoms_when_clean_eV": 1.13, "largest_move_of_a_slab_atom_Å": 0.49, "wavenumbers_cm-1": "784i 139 182 218 255 309 382 452 575 603 785 918 1088 1096 1145 1229 1351 1387 1416 1434 2783 2894 2961 2972", "structure_Å": "C1 0.00 0.00 0.68; H2 -0.56 0.30 1.60; H3 0.77 1.47 0.49; N4 1.04 -0.89 1.00; C5 0.94 -1.56 2.31; H6 0.96 -0.81 3.12; H7 1.79 -2.25 2.44; H8 0.01 -2.15 2.38; Ti(s) 0.15 1.11 -1.23; Ti(s) 0.24 -1.61 -0.98; Al(s) -2.06 -0.32 0.03; Al(s) 2.34 2.47 -0.02; Al(s) 2.69 -0.39 0.18"}}, "notes": ["No barrier was sought between the gas and its adsorbed state."], "run_times": ["a search for a fragment's poses with the learned potential PET-MAD (92 atoms): 660 s on 16 vCPUs (AMD EPYC).", "a search for a step's saddles with the learned potential PET-MAD (92 atoms): 796 s on 16 vCPUs (Intel Xeon).", "rev-vdW-DF2 search for a saddle and its ends in our DFT code, with the learned potential PET-MAD choosing the steps (92 atoms): 904 s on 16 vCPUs (AMD EPYC).", "rev-vdW-DF2 relaxation of a slab in our DFT code (84 atoms): 24 s on 16 vCPUs (AMD EPYC).", "rev-vdW-DF2 single point on a slab in our DFT code, with a search for lower electronic states, 3 runs (84 to 92 atoms): 22 to 278 s each on 16 vCPUs (AMD EPYC).", "r²SCAN+rVV10 single point on a slab in our DFT code, with a search for lower electronic states, 2 runs (84 to 92 atoms): 85 to 160 s each on 16 vCPUs (AMD EPYC).", "optB88-vdW single point on a slab in our DFT code, with a search for lower electronic states, 2 runs (84 to 92 atoms): 35 to 191 s each on 16 vCPUs (AMD EPYC, Intel Xeon).", "RPBE single point on a slab in our DFT code, with a search for lower electronic states, 2 runs (84 to 92 atoms): 26 to 49 s each on 16 vCPUs (AMD EPYC).", "searches for saddles and their ends with a learned potential, and not DFT (92 atoms): 7 s on one shared H100.", "rev-vdW-DF2 force constants of an adsorbate by finite differences in our DFT code, 2 runs (92 atoms): 387 to 620 s each on 16 vCPUs (Intel Xeon)."]}